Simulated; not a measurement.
{"formula": "Na2Mo2O5(SeO3)2", "space_group": "C2/c", "property": "Bader charges", "method": {"name": "r²SCAN, with Bader's analysis of the density", "program": "our DFT code", "known_error": "In our tests on over 100 crystals, our DFT code's and VASP's mean charges of an element differed by 0.01 e in the median, and by about 0.3 e at most, in perchlorates, where our DFT code's match a calculation with all the electrons."}, "notes": ["Sites are numbered by element in the order of the structure's list, and are given only where an element's atoms differ by 0.05 e or more.", "A Bader charge is not an oxidation state: in a salt it's usually smaller, and in an alloy it also counts how the atoms share the space.", "Our own script averages the atoms' charges, and gives any maximum of the density on a bond between two like atoms of a non-metal or metalloid to those atoms.", "The remaining notes are on the crystal's structure and ground state.", "The gap in r²SCAN is typically 20 to 30% too narrow, by our tests."], "values": {"mean_charges_e": {"Na": 0.91, "Mo": 2.81, "Se": 2.11, "O": -1.06}, "charges_of_unlike_sites_e": {"O1": -1.11, "O2": -0.88, "O3": -0.94, "O4": -1.17, "O5": -1.15, "O6": -1.15}, "mean_basin_volumes_Å3": {"Na": 8.8, "Mo": 9.1, "Se": 14.6, "O": 14.9}}, "structure": {"cell": {"a": 16.55, "b": 6.474, "c": 9.413, "beta": 114.66}, "sites": [["Na", "4c", 0.25, 0.25, 0], ["Na", "4e", 0, 0.7416, 0.25], ["Mo", "8f", 0.1019, 0.2189, 0.2245], ["Se", "8f", 0.1675, 0.2545, 0.6107], ["O", "4e", 0, 0.1202, 0.25], ["O", "8f", 0.0566, 0.2631, 0.0279], ["O", "8f", 0.1072, 0.4602, 0.306], ["O", "8f", 0.1222, 0.1062, 0.7077], ["O", "8f", 0.1776, 0.0969, 0.4763], ["O", "8f", 0.2263, 0.2403, 0.2363]], "relaxed_in": "r²SCAN", "starting_structure": "a calculated one from the Materials Project"}, "ground_state": {"method": "r²SCAN", "program": "our DFT code", "energy_above_hull_meV_per_atom": 0, "magnetic_order": "none"}, "run_times": {"this_property": ["Our DFT code, r²SCAN single point with Bader charges (34 atoms, 100 k-points): 25 s on 16 vCPUs (AMD EPYC)."]}}